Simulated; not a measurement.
{"formula": "C13H11BrO2", "space_group": "P2_1", "property": "effective masses", "method": {"name": "r²SCAN+rVV10 without spin–orbit coupling or phonons, as the bare bands' conductivity masses, averaged over each edge's carriers at 300 K", "program": "The DFT code and BoltzTraP2 26.3.1"}, "notes": ["A carrier's mass is the harmonic mean over directions.", "The distance to the next band is the least at one k-point, among the states within 0.1 eV of the edge.", "A density-of-states mass gives the effective density of states at 300 K, and can lie under the conductivity mass where a band isn't parabolic.", "Coordinates of k are in the reciprocal axes of the conventional cell.", "The remaining notes are on the crystal's structure and ground state.", "In a crystal of molecules, the gap in r²SCAN+rVV10 was typically 35 to 45% narrower than by G₀W₀ in our tests."], "values": {"electron_mass_mₑ": 10, "electron_masses_by_direction_mₑ": {"at 2° from the normal to the ab plane": 5.3, "along b": 14, "at 2° from a": 24}, "electron_density_of_states_mass_mₑ": 7.9, "effective_density_of_conduction_states_at_300_K_per_cm3": 5.6e+20, "conduction_bottom_at": "zone-boundary point k = (0, 0, 0.5)", "distance_to_the_next_conduction_band_eV": 0.0, "hole_mass_mₑ": 7.9, "hole_masses_by_direction_mₑ": {"along b": 4.0, "at 4° from c": 11, "at 4° from the normal to the bc plane": 23}, "hole_density_of_states_mass_mₑ": 5.6, "effective_density_of_valence_states_at_300_K_per_cm3": 3.4e+20, "valence_top_at": "zone-boundary point k = (0.5, 0, 0)", "distance_to_the_next_valence_band_eV": 0.03}, "structure": {"cell": {"a": 7.437, "b": 6.565, "c": 10.635, "beta": 93.07}, "sites": [["C", "2a", 0.0395, 0.0017, 0.3532], ["C", "2a", 0.0413, 0.9741, 0.4905], ["C", "2a", 0.0562, 0.0108, 0.0921], ["C", "2a", 0.0667, 0.0177, 0.9623], ["C", "2a", 0.0894, 0.5202, 0.115], ["C", "2a", 0.1132, 0.4747, 0.7194], ["C", "2a", 0.1124, 0.5, 0.8534], ["C", "2a", 0.2054, 0.0741, 0.2914], ["C", "2a", 0.2223, 0.9522, 0.5603], ["C", "2a", 0.2554, 0.5101, 0.0608], ["C", "2a", 0.2698, 0.4986, 0.9322], ["C", "2a", 0.3743, 0.0655, 0.4992], ["C", "2a", 0.379, 0.0098, 0.3605], ["H", "2a", 0.0824, 0.531, 0.2164], ["H", "2a", 0.1981, 0.0232, 0.9234], ["H", "2a", 0.2006, 0.241, 0.2869], ["H", "2a", 0.207, -0.0027, 0.6582], ["H", "2a", 0.2362, 0.4283, 0.6767], ["H", "2a", 0.2508, 0.7877, 0.5607], ["H", "2a", 0.3536, 0.2298, 0.508], ["H", "2a", 0.4003, 0.4869, 0.8919], ["H", "2a", 0.3957, 0.8453, 0.3491], ["H", "2a", 0.4906, 0.0862, 0.317], ["H", "2a", 0.5033, 0.029, 0.548], ["O", "2a", 0.0991, 0.4656, 0.4536], ["O", "2a", 0.2115, 0.9992, 0.1638], ["Br", "2a", 0.4676, 0.5045, 0.1688]], "relaxed_in": "r²SCAN+rVV10", "starting_structure": "a measured one from the Crystallography Open Database"}, "ground_state": {"method": "r²SCAN+rVV10", "program": "dft", "energy_above_hull_meV_per_atom": 214, "magnetic_order": "none"}, "notes_on_the_results": {"notes": ["The remaining notes are on the crystal's structure and ground state.", "Its volume ends 7% smaller than in the measured structure from which it began. The calculation leaves out thermal and zero-point expansion."], "on_the_method": {"known_error": "We have no test on crystals of molecules or on bands as narrow as its electrons' and holes', whose masses depend strongly on the functional, and whose real carriers often hop as small polarons."}}, "run_times": {"this_property": ["r²SCAN+rVV10 single point with band energies, 5 runs (54 atoms, 18 k-points): from 19 s (bands at 39 k-points) to 79 s (bands at 320 k-points) on 16 vCPUs, summing to 4.3 min.", "BoltzTraP2, band interpolation and Boltzmann transport (54 atoms, 4 bands, 367 irreducible k-points): 5 s on 4 vCPUs (AMD EPYC).", "Together these used 70 vCPU-minutes."]}}